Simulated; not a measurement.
{"formula": "CrNb2Se2S4", "space_group": "Pm", "property": "band gap", "method": {"name": "HSE06, without phonons or spin–orbit coupling", "program": "dft", "known_error": "In our tests HSE06 left no gap in two magnets that are measured to have one of about 1 eV or more."}, "notes": ["The calculation keeps the crystal's symmetry, so it could miss a gap that needs orbitals or charges to order, or atoms to pair.", "Spin–orbit coupling, which is left out, can open a gap in a partly filled 4d or 5d shell.", "The remaining notes are on the crystal's structure and ground state.", "Without a U, r²SCAN+rVV10 can turn an insulating sulfide or selenide with moments into a metal, as r²SCAN did GaV₄S₈ in our tests, though most such metals had no gap in HSE06 either.", "r²SCAN+rVV10 can give a metal moments that are too large, or that the real one lacks, and can choose the wrong order."], "values": {"band_gap_eV": 0.0}, "structure": {"cell": {"a": 5.781, "b": 3.339, "c": 18.759, "beta": 95.95}, "sites": [["Cr", "1a", 0, 0, 0], ["Cr", "1b", 0.4964, 0.5, 1], ["Nb", "1a", 0.2133, 0, 0.6637], ["Nb", "1a", 0.7756, 0, 0.3325], ["Nb", "1b", 0.2775, 0.5, 0.3325], ["Nb", "1b", 0.7114, 0.5, 0.6637], ["Se", "1a", 0.3024, 0, 0.9163], ["Se", "1a", 0.3588, 0, 0.0837], ["Se", "1b", 0.8053, 0.5, 0.9167], ["Se", "1b", 0.8614, 0.5, 0.0833], ["S", "1a", 0.0804, 0, 0.2492], ["S", "1a", 0.1363, 0, 0.4159], ["S", "1a", 0.8526, 0, 0.5805], ["S", "1a", 0.9085, 0, 0.7472], ["S", "1b", 0.3522, 0.5, 0.5799], ["S", "1b", 0.4086, 0.5, 0.7477], ["S", "1b", 0.5803, 0.5, 0.2487], ["S", "1b", 0.6366, 0.5, 0.4164]], "relaxed_in": "r²SCAN+rVV10", "starting_structure": "a calculated one from the Alexandria database"}, "ground_state": {"method": "r²SCAN+rVV10", "program": "dft", "energy_above_hull_meV_per_atom": 98, "band_gap_eV": 0.0, "magnetic_order": "antiferromagnetic"}, "notes_on_the_results": {"notes": ["The remaining notes are on the crystal's structure and ground state.", "The crystal's structure is within 0.1 Å of space group R3m.", "The crystal's relaxation began in space group P3m1 with 9 atoms in the primitive cell, and didn't keep that symmetry."]}, "run_times": {"this_property": ["HSE06 single point with band energies, 2 runs (36 atoms, 21 k-points, bands at 10 k-points, spin-polarised): 5.0 to 5.5 min each on 32 vCPUs (AMD EPYC).", "PBEsol+U single point, 5 runs (36 atoms, 6 k-points, spin-polarised): 27 to 42 s each on 4 vCPUs (AMD EPYC), summing to 3.0 min.", "PBEsol+U search for the lowest filling of the orbitals (36 atoms, 6 k-points, spin-polarised, light settings): 91 s on 4 vCPUs (AMD EPYC).", "Together these used 5.9 vCPU-hours."]}}